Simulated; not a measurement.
{"material": "amorphous Ge₂Sc₂O₇ on Si", "family": "amorphous insulators on silicon, germanium and other cubic channels", "design": {"channel": "Si", "host": "Sc", "guest": "Ge", "share": 0.5, "nitrogen": 0}, "what": "one cell of amorphous Ge₂Sc₂O₇", "formula": "Sc20Ge20O70", "method": "Quenched from the melt with the learned potential PET-MAD, which also gave the vibrations, and relaxed with its cell in r²SCAN (our DFT code). The gap with vibrations is from one snapshot, so its difference from the gap at rest is noisy. A gap is at Γ. It passes over one filled level for every 20 anions, and up to as many empty ones that are spread over fewer than ten atoms. The optical permittivity is from r²SCAN in VASP.", "check_against_measurements": {"summary": "This method failed its check, against internal photoemission from one group on 12 channels and photoemission from seven groups on silicon. Between channels, a change in the insulator's conduction edge over the channel's valence edge was 0.68 eV off (root mean square), where 0.5 was allowed and predicting no change gives 0.70. A change of insulator was 0.69 eV off for electrons, against 0.64, and 0.87 for holes, against 0.92. Without silica, both were about twice as far off as predicting no change. Against internal photoemission, the conduction edges of insulators other than silica lay 0.5 eV too low on silicon, on average, and 0.5 eV too high on germanium. Barriers for holes were 0.7 eV too high on average, and Al₂O₃'s and HfO₂'s on silicon 0.9 to 2.3 eV too high. Nine of the alloy channels weren't compared, SiGe among them. The channel's gap, which the barrier for electrons subtracts, is unchecked, as are the density, the permittivity and the bonds.", "properties": {}}, "caveats": ["By our own rule, a cell is partly crystallised if its cations' strongest Bragg peak is over half a perfect crystal's. Glassy ones have 0.15 to 0.4 of it, and some lie between.", "The hybrid's gaps of these glasses can miss those of real films by about 2 eV either way. Silica's is 9.9 eV against a measured 8.9 (Afanas'ev and Stesmans, 2000)."], "quench_ps": 14.4, "partly_crystallised": false, "density_g_cm3": 3.798, "optical_permittivity_zz": 3.352, "gap_ev": {"r2scan": 3.832, "hse06": 4.961, "dielectric_dependent_pbe0": 6.191, "dielectric_dependent_pbe0_with_vibrations": 5.876}, "cations": {"Ge": {"anions_around": 4.15, "median_bond_angstrom": 1.76}, "Sc": {"anions_around": 5.8, "median_bond_angstrom": 2.124}}, "largest_force_left_ev_angstrom": 0.06, "structure_from_learned_potential": {"lattice_angstrom": [[11.6, 0.0, 0.0], [0.0, 11.6, 0.0], [0.0, 0.0, 11.6]], "sites_fractional": [["Ge", 0.9695, 0.2359, 0.9475], ["O", 0.4107, 0.0499, 0.932], ["O", 0.1766, 0.5624, 0.5493], ["Sc", 0.2454, 0.2497, 0.5347], ["O", 0.1142, 0.5268, 0.987], ["Sc", 0.902, 0.0971, 0.3372], ["O", 0.4105, 0.8854, 0.7226], ["O", 0.2429, 0.8773, 0.2413], ["Sc", 0.3417, 0.5199, 0.3412], ["O", 0.326, 0.522, 0.024], ["O", 0.5245, 0.4509, 0.7118], ["O", 0.8052, 0.1075, 0.6309], ["O", 0.6112, 0.2289, 0.5581], ["Sc", 0.4996, 0.2844, 0.1965], ["O", 0.5493, 0.7514, 0.5323], ["Ge", 0.2618, 0.8997, 0.7045], ["O", 0.2163, 0.9083, 0.8507], ["Sc", 0.8986, 0.9761, 0.0995], ["O", 0.1138, 0.2859, 0.9241], ["O", 0.7921, 0.9658, 0.94], ["Sc", 0.0487, 0.6013, 0.1639], ["O", 0.9413, 0.1369, 0.0525], ["O", 0.7318, 0.7138, 0.9501], ["Sc", 0.5506, 0.5682, 0.5784], ["O", 0.0038, 0.9839, 0.2412], ["Ge", 0.1111, 0.3394, 0.3159], ["O", 0.5758, 0.8718, 0.8723], ["Ge", 0.7499, 0.9805, 0.5549], ["O", 0.7616, 0.7648, 0.3361], ["Sc", 0.86, 0.0195, 0.7845], ["O", 0.7536, 0.9017, 0.6865], ["O", 0.699, 0.8668, 0.1219], ["Sc", 0.8407, 0.3938, 0.3729], ["Ge", 0.6901, 0.8566, 0.968], ["Sc", 0.5824, 0.8431, 0.6844], ["O", 0.3892, 0.6519, 0.2247], ["Ge", 0.2269, 0.6322, 0.9644], ["Ge", 0.6532, 0.7666, 0.2296], ["O", 0.8867, 0.5561, 0.2539], ["O", 0.3893, 0.9426, 0.4548], ["O", 0.8407, 0.9729, 0.4412], ["O", 0.8544, 0.3322, 0.9811], ["Ge", 0.0709, 0.8578, 0.8812], ["O", 0.4133, 0.8233, 0.0678], ["O", 0.1592, 0.585, 0.3123], ["Sc", 0.7765, 0.5007, 0.1145], ["Ge", 0.4574, 0.8067, 0.4282], ["O", 0.4586, 0.5095, 0.4581], ["O", 0.5991, 0.9838, 0.5429], ["O", 0.3607, 0.2533, 0.0782], ["Ge", 0.4547, 0.1809, 0.9785], ["Ge", 0.0932, 0.8698, 0.2801], ["O", 0.8258, 0.3611, 0.6098], ["Ge", 0.2385, 0.9851, 0.4655], ["O", 0.7482, 0.5315, 0.4356], ["O", 0.9992, 0.4516, 0.8021], ["Ge", 0.0755, 0.5705, 0.4362], ["O", 0.3321, 0.7153, 0.4387], ["O", 0.5868, 0.1891, 0.0604], ["O", 0.9579, 0.6613, 0.4635], ["O", 0.509, 0.1884, 0.3282], ["Sc", 0.521, 0.2827, 0.6998], ["Sc", 0.4022, 0.8828, 0.9111], ["O", 0.0144, 0.7511, 0.2384], ["O", 0.7469, 0.4932, 0.8563], ["O", 0.239, 0.3621, 0.3948], ["O", 0.5244, 0.5498, 0.9291], ["O", 0.4626, 0.2871, 0.8702], ["Sc", 0.491, 0.5496, 0.1043], ["Ge", 0.835, 0.6397, 0.374], ["O", 0.0222, 0.8916, 0.0154], ["O", 0.6446, 0.6281, 0.1705], ["O", 0.6768, 0.2793, 0.7911], ["O", 0.3943, 0.6238, 0.6585], ["O", 0.7933, 0.352, 0.2135], ["Sc", 0.4003, 0.5402, 0.8145], ["O", 0.0936, 0.7025, 0.8787], ["Ge", 0.1299, 0.3691, 0.7855], ["Ge", 0.7599, 0.2369, 0.5626], ["O", 0.9942, 0.9235, 0.7726], ["Ge", 0.2797, 0.67, 0.5767], ["O", 0.1939, 0.7079, 0.0934], ["Ge", 0.7475, 0.6399, 0.8187], ["O", 0.2556, 0.4387, 0.8236], ["O", 0.5297, 0.8269, 0.2969], ["O", 0.199, 0.7789, 0.6404], ["O", 0.8955, 0.6561, 0.7929], ["Sc", 0.4908, 0.1191, 0.4742], ["O", 0.0273, 0.2196, 0.3278], ["O", 0.1228, 0.8969, 0.4288], ["Sc", 0.7645, 0.2202, 0.1061], ["O", 0.1256, 0.3949, 0.1755], ["O", 0.9148, 0.5792, 0.0313], ["O", 0.3264, 0.6952, 0.8716], ["O", 0.2215, 0.0139, 0.6164], ["Sc", 0.6048, 0.4008, 0.9066], ["O", 0.6204, 0.415, 0.0814], ["O", 0.797, 0.087, 0.2033], ["Ge", 0.3171, 0.7695, 0.1661], ["O", 0.2514, 0.1237, 0.4176], ["O", 0.397, 0.2139, 0.5943], ["Ge", 0.9862, 0.5822, 0.8949], ["O", 0.1354, 0.2925, 0.661], ["O", 0.015, 0.4306, 0.4088], ["O", 0.4264, 0.434, 0.2204], ["Sc", 0.2342, 0.377, 0.0389], ["O", 0.9211, 0.19, 0.8116], ["O", 0.8052, 0.2291, 0.4193], ["Sc", 0.8286, 0.3522, 0.782], ["O", 0.6489, 0.6769, 0.7125]]}, "structure_after_r2scan": {"lattice_angstrom": [[11.219, -0.192, 0.195], [-0.192, 11.545, 0.092], [0.195, 0.092, 11.727]], "sites_fractional": [["Ge", 0.9589, 0.2533, 0.9534], ["O", 0.4053, 0.0376, 0.937], ["O", 0.1629, 0.5673, 0.5418], ["Sc", 0.2385, 0.2335, 0.5518], ["O", 0.0929, 0.5335, 0.9991], ["Sc", 0.9239, 0.0889, 0.3479], ["O", 0.4122, 0.8955, 0.7128], ["O", 0.2609, 0.8775, 0.2246], ["Sc", 0.3337, 0.5188, 0.3416], ["O", 0.3147, 0.5082, 0.0262], ["O", 0.5186, 0.4479, 0.6848], ["O", 0.8204, 0.1085, 0.6263], ["O", 0.6162, 0.2305, 0.5569], ["Sc", 0.4942, 0.2836, 0.1971], ["O", 0.5618, 0.7527, 0.5201], ["Ge", 0.2605, 0.9108, 0.694], ["O", 0.2179, 0.9094, 0.8412], ["Sc", 0.8973, 0.9762, 0.1012], ["O", 0.113, 0.3047, 0.9396], ["O", 0.7947, 0.9674, 0.9368], ["Sc", 0.0411, 0.6235, 0.1562], ["O", 0.9291, 0.1433, 0.0513], ["O", 0.701, 0.7077, 0.951], ["Sc", 0.5602, 0.5659, 0.5536], ["O", 0.0263, 0.0032, 0.2244], ["Ge", 0.1103, 0.3206, 0.3545], ["O", 0.5785, 0.8792, 0.8592], ["Ge", 0.7623, 0.9776, 0.5553], ["O", 0.7591, 0.7737, 0.3245], ["Sc", 0.8629, 0.0283, 0.7847], ["O", 0.758, 0.9001, 0.6863], ["O", 0.7032, 0.8675, 0.1133], ["Sc", 0.8216, 0.4021, 0.3815], ["Ge", 0.6851, 0.8564, 0.9613], ["Sc", 0.5812, 0.8415, 0.6773], ["O", 0.3857, 0.6426, 0.2159], ["Ge", 0.2285, 0.6125, 0.9496], ["Ge", 0.649, 0.7662, 0.2197], ["O", 0.8774, 0.5594, 0.2623], ["O", 0.398, 0.9364, 0.4593], ["O", 0.8642, 0.9612, 0.4476], ["O", 0.8344, 0.3379, 0.997], ["Ge", 0.068, 0.8553, 0.8777], ["O", 0.4417, 0.8107, 0.0576], ["O", 0.1466, 0.5778, 0.2994], ["Sc", 0.7687, 0.4983, 0.1267], ["Ge", 0.4615, 0.8029, 0.4231], ["O", 0.4716, 0.5127, 0.4303], ["O", 0.6097, 0.9882, 0.5381], ["O", 0.3567, 0.2259, 0.0894], ["Ge", 0.4498, 0.1689, 0.9804], ["Ge", 0.1078, 0.8844, 0.2648], ["O", 0.8261, 0.3661, 0.5956], ["Ge", 0.2519, 0.9943, 0.4536], ["O", 0.7301, 0.5463, 0.4465], ["O", 0.9923, 0.4589, 0.8103], ["Ge", 0.0652, 0.5677, 0.4286], ["O", 0.329, 0.7118, 0.4302], ["O", 0.5903, 0.1951, 0.0509], ["O", 0.9519, 0.6644, 0.459], ["O", 0.5447, 0.1971, 0.3237], ["Sc", 0.5203, 0.2803, 0.7006], ["Sc", 0.4007, 0.8713, 0.903], ["O", 0.0146, 0.7681, 0.2358], ["O", 0.7418, 0.4856, 0.8482], ["O", 0.2388, 0.3669, 0.424], ["O", 0.5282, 0.522, 0.9263], ["O", 0.4577, 0.2796, 0.8742], ["Sc", 0.4809, 0.5426, 0.0953], ["Ge", 0.8253, 0.6506, 0.3743], ["O", 0.0177, 0.8848, 0.0127], ["O", 0.6386, 0.6244, 0.1725], ["O", 0.6785, 0.2728, 0.7889], ["O", 0.3934, 0.6294, 0.6403], ["O", 0.786, 0.3521, 0.2266], ["Sc", 0.4258, 0.5524, 0.7949], ["O", 0.0931, 0.7017, 0.8692], ["Ge", 0.1349, 0.3895, 0.8045], ["Ge", 0.7691, 0.2319, 0.556], ["O", 0.9971, 0.9317, 0.7735], ["Ge", 0.2713, 0.6744, 0.5712], ["O", 0.2018, 0.7086, 0.0753], ["Ge", 0.7281, 0.6341, 0.8232], ["O", 0.2421, 0.5007, 0.8176], ["O", 0.5237, 0.8272, 0.2863], ["O", 0.1961, 0.7894, 0.6297], ["O", 0.8821, 0.6657, 0.8016], ["Sc", 0.4954, 0.1242, 0.4677], ["O", 0.0657, 0.188, 0.4152], ["O", 0.1296, 0.9136, 0.4117], ["Sc", 0.7625, 0.2112, 0.1303], ["O", 0.1125, 0.3385, 0.208], ["O", 0.8945, 0.5968, 0.0369], ["O", 0.3438, 0.6947, 0.8746], ["O", 0.2181, 0.0244, 0.6032], ["Sc", 0.6152, 0.3711, 0.9266], ["O", 0.6038, 0.4118, 0.1022], ["O", 0.8053, 0.077, 0.2203], ["Ge", 0.3274, 0.7636, 0.1506], ["O", 0.3045, 0.1302, 0.4113], ["O", 0.3975, 0.2081, 0.5998], ["Ge", 0.9734, 0.5901, 0.9007], ["O", 0.1596, 0.3057, 0.6888], ["O", 0.0017, 0.4229, 0.4156], ["O", 0.3796, 0.4138, 0.2094], ["Sc", 0.2439, 0.3599, 0.0923], ["O", 0.9213, 0.2061, 0.8168], ["O", 0.8207, 0.2262, 0.4141], ["Sc", 0.8307, 0.3587, 0.7652], ["O", 0.6238, 0.6694, 0.7215]]}, "run_times": ["r²SCAN and HSE06 on the channel's crystal in our DFT code (8 atoms): 26 s on 16 vCPUs (Intel Xeon).", "melt, quench and vibrations of the glass with PET-MAD, 6 runs (110 atoms): 2,510 to 2,590 s each on 4 vCPUs (AMD EPYC).", "r²SCAN relaxation of the glass in our DFT code, 6 runs (110 atoms): 174 to 908 s each on 16 vCPUs (AMD EPYC, Intel Xeon).", "levels of the glass in our DFT code, once with HSE06 and twice with dielectric-dependent PBE0, 6 runs (110 atoms): 329 to 1,428 s each on 16 vCPUs (AMD EPYC).", "melt and quench of the insulator on the channel with PET-MAD, 10 runs (225 atoms): 663 to 1,598 s each on 16 vCPUs (AMD EPYC, Intel Xeon).", "r²SCAN relaxation of the stack in our DFT code, 10 runs (225 atoms): 135 to 292 s each on 16 vCPUs (AMD EPYC, Intel Xeon)."]}